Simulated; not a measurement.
{"formula": "Sc3ZrN4", "space_group": "Cmmm", "property": "Bader charges", "method": {"name": "r²SCAN, with Bader's analysis of the density", "program": "our DFT code", "known_error": "In our tests on over 100 crystals, our DFT code's and VASP's mean charges of an element differed by 0.01 e in the median, and by about 0.3 e at most, in perchlorates, where our DFT code's match a calculation with all the electrons."}, "notes": ["A Bader charge is not an oxidation state: in a salt it's usually smaller, and in an alloy it also counts how the atoms share the space.", "Our own script averages the atoms' charges, and gives any maximum of the density on a bond between two like atoms of a non-metal or metalloid to those atoms.", "Electrons between the atoms, as in an electride, count as an atom's unless the density has a maximum there."], "structure": {"cell": {"a": 6.39, "b": 9.029, "c": 3.197}, "sites": [["Sc", "2a", 0, 0, 0], ["Sc", "4f", 0.25, 0.25, 0.5], ["Zr", "2b", 0.5, 0, 0], ["N", "4h", 0.251, 0, 0.5], ["N", "4i", 0, 0.2512, 0]], "relaxed_in": "r²SCAN", "starting_structure": "a calculated one from the Alexandria database"}, "values": {"mean_charges_e": {"Sc": 1.83, "Zr": 2.17, "N": -1.92}, "mean_basin_volumes_Å3": {"Sc": 8.8, "Zr": 10.9, "N": 13.7}}, "ground_state": {"method": "r²SCAN", "program": "our DFT code", "energy_above_hull_meV_per_atom": 0, "magnetic_order": "none"}, "run_times": {"this_property": ["Our DFT code, r²SCAN single point with Bader charges (8 atoms, 960 k-points): 16 s on 4 vCPUs (AMD EPYC)."]}}